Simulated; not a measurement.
{"formula": "CsPuSnCl6", "space_group": "C2", "property": "magnetic ground state among collinear orders", "method": {"name": "r²SCAN+rVV10", "program": "dft", "known_error": "On compounds of Ce, Yb and the actinides in our tests, it told rightly whether a magnet has a net moment or is an antiferromagnet in 29 of 41, and gave moments to 30 of 43 that have no magnetic order."}, "notes": ["The moments are spins alone, and a site's is that within a sphere whose radius is about 0.4 of its atom's shortest bond.", "The values with spin–orbit coupling rest on a further run, with no atom moved and the spins started along c. All the others leave it out. A small change in an actinide's spin doesn't show that the coupling matters little.", "A partly filled 5f shell has several states in r²SCAN, and a calculation can end in one that is up to 0.1 eV per atom above the lowest, with another gap and another ranking of the magnetic orders. An order of the 5f electrons can distort a crystal far more here than it really does: in our tests it strained a cubic one by 3.5%.", "The moments on plutonium are the spins alone, without the orbital moment, which opposes the spin and is usually as large or larger. The real moments on plutonium, and their order, may be quite different, or they may vanish. With five 5f electrons plutonium's real moment is about 1 μB at most, and with six it is zero, so a larger spin here doesn't mean a larger real moment.", "r²SCAN puts the filled 5f levels of plutonium too high and the empty ones too low, so the real gap may be much wider than r²SCAN's, as it was by 1.5 to 2 eV in our tests of three dioxides.", "With spin–orbit coupling a gap in r²SCAN+rVV10 is usually too narrow, so it needn't be nearer the real one than the gap without."], "caution": "Some of these results are doubtful; see the notes after them.", "values": {"magnetic_order": "ferromagnetic", "kind_of_order_is_decided_in_this_method": false, "net_moment_μB_per_formula_unit": 5.0, "magnetisation_T": 0.18, "site_moments_μB": {"Pu": 4.7}, "with_spin_orbit": {"sizes_of_spin_moments_μB": {"Pu": 4.54}, "net_spin_moment_μB_per_formula_unit": 4.85}, "without_it_on_the_same_k_points": {"sizes_of_spin_moments_μB": {"Pu": 4.7}, "net_spin_moment_μB_per_formula_unit": 5.0}, "list_of_orders": [{"order": "spins opposed in none of the Pu–Pu pairs at 7.00 Å, all at 7.03 Å and none at 7.55 Å", "energy_meV_per_magnetic_atom": -0.2}, {"order": "spins opposed in none of the Pu–Pu pairs at 7.00 Å, none at 7.03 Å and all at 7.55 Å", "energy_meV_per_magnetic_atom": -0.2}, {"order": "spins opposed in all of the Pu–Pu pairs at 7.00 Å, none at 7.03 Å and half at 7.55 Å", "energy_meV_per_magnetic_atom": -0.2}, {"order": "spins opposed in all of the Pu–Pu pairs at 7.00 Å, all at 7.03 Å and half at 7.55 Å", "energy_meV_per_magnetic_atom": -0.1}, {"order": "parallel spins", "energy_meV_per_magnetic_atom": 0}]}, "structure": {"cell": {"a": 6.998, "b": 13.374, "c": 7.026, "beta": 93.32}, "sites": [["Cs", "2a", 0, 0, 0], ["Pu", "2b", 0, 0.6628, 0.5], ["Sn", "2b", 0, 0.338, 0.5], ["Cl", "4c", 0.1029, 0.5134, 0.2689], ["Cl", "4c", 0.1608, 0.8024, 0.2759], ["Cl", "4c", 0.1639, 0.1946, 0.284]], "relaxed_in": "r²SCAN+rVV10", "starting_structure": "a calculated one from the Alexandria database"}, "ground_state": {"method": "r²SCAN+rVV10", "program": "dft", "energy_above_hull_meV_per_atom": 72}, "notes_on_the_results": {"notes": ["By their coarse meshes of k-points, the list's energies can be several meV off.", "The runs in the list of orders may have filled the orbitals otherwise than the ground state, in which case their energies don't measure only the coupling of its spins.", "The lowest orders that were compared lie within 1 meV per magnetic atom of each other, so in this method the crystal would order only below about 10 K, if at all, unless other pairs of spins couple more strongly.", "The crystal's relaxation began in space group P312 with 9 atoms in the primitive cell, and didn't keep that symmetry.", "The magnetic order is undecided, since the lowest states are too close to rank with confidence. One of them has opposed spins and no net moment, and the values are for another.", "This is the lowest state found from 11 collinear starts. The list's distances and energies, per Pu, are from rougher runs with fewer k-points, on one structure close to the final one. With the two compared states relaxed and with the full k-points, the best other state lies within 0.1 meV per Pu of it.", "The starting structure's symmetry leaves electrons in a partly filled degenerate level, so strains that split it were tried too, and led to this state.", "Parallel spins gain 320 meV per Pu on leaving the crystal's symmetry, under which the electrons share a degenerate level's orbitals equally. That comes from filling some of those orbitals rather than others, together with the distortion, and mostly from the filling if the atoms hardly move.", "Spin–orbit coupling, which the search of orders leaves out, splits an f shell's levels by itself, so the real crystal may gain nothing by distorting.", "A run with spin–orbit coupling can settle in several states, so it was started both afresh and from the saved density of a run without the coupling. The start from the density gives the values with the coupling, since it ended 32 meV per Pu atom below the fresh start, which had a gap of 0.98 eV. These starts can't rule out a still lower state. Each run that read the density was on the DFT code, and its time includes a repeat of the run that saved it."]}}